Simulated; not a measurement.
{"formula": "Fe6CoGe", "space_group": "P4/mmm", "property": "Bader charges", "method": {"name": "r²SCAN, with Bader's analysis of the density", "program": "our DFT code", "known_error": "In our tests on over 100 crystals, our DFT code's and VASP's mean charges of an element differed by 0.01 e in the median, and by about 0.3 e at most, in perchlorates, where our DFT code's match a calculation with all the electrons."}, "notes": ["Sites are numbered by element in the order of the structure's list, and are given only where an element's atoms differ by 0.05 e or more.", "A Bader charge is not an oxidation state: in a salt it's usually smaller, and in an alloy it also counts how the atoms share the space.", "Our own script averages the atoms' charges, and gives any maximum of the density on a bond between two like atoms of a non-metal or metalloid to those atoms.", "Electrons between the atoms, as in an electride, count as an atom's unless the density has a maximum there.", "The remaining notes are on the crystal's structure and ground state.", "r²SCAN puts the magnetic metals Cr, Fe and Co too low in energy beside many of their compounds, so one that has been made can seem unstable, most of all where that element is among its competing phases.", "r²SCAN can give a metal moments that are too large, or that the real one lacks, and can choose the wrong order."], "values": {"mean_charges_e": {"Fe": 0.11, "Co": -0.19, "Ge": -0.45}, "charges_of_unlike_sites_e": {"Fe1": 0.08, "Fe2": 0.01, "Fe3": 0.14}, "mean_basin_volumes_Å3": {"Fe": 11.4, "Co": 11.8, "Ge": 15.0}}, "structure": {"cell": {"a": 4.065, "c": 5.759}, "sites": [["Fe", "1a", 0, 0, 0], ["Fe", "1d", 0.5, 0.5, 0.5], ["Fe", "4i", 0, 0.5, 0.2599], ["Co", "1b", 0, 0, 0.5], ["Ge", "1c", 0.5, 0.5, 0]], "relaxed_in": "r²SCAN", "starting_structure": "a calculated one from the Open Quantum Materials Database"}, "ground_state": {"method": "r²SCAN", "program": "our DFT code", "energy_above_hull_meV_per_atom": 31, "magnetic_order": "ferromagnetic"}, "run_times": {"this_property": ["Our DFT code, r²SCAN single point with Bader charges (8 atoms, 864 k-points, spin-polarised): 88 s on 4 vCPUs (AMD EPYC)."]}}